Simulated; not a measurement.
{"formula": "Ba12In3O4", "space_group": "Im-3", "property": "orbital make-up of the electronic states", "method": {"name": "r²SCAN+rVV10, with Löwdin's projections of the states", "program": "our DFT code", "known_error": "In our tests on 61 crystals, our DFT code and VASP agreed within 0.05 eV on a centre and 1 point on a share nine times in ten, but another choice of orbitals often changes a share by 10 to 60% of itself, and typically moves a centre by 0.1 eV, or by 0.3 for an early metal's d and 0.7 for a metal's p."}, "notes": ["Our DFT code projects the states on free atoms' orbitals, made orthogonal by Löwdin's method, and our own script averages over energy, so counts and shares are approximate.", "A shell's centre is the mean energy of the middle 80% of its filled states, over all its element's atoms, and its marks are the means around their 10% and 90% points. Its count includes its share of the bonds, so a formally empty shell has one too.", "What a shell has below the lowest energy that is counted, as in the 2s bands of N, O and F, is left out, so its count can be short.", "Energies are from the Fermi level, and states are counted down to −12 eV, or −17 for Ba 5p and In 5s. A shell may have gaps between its marks, so its centre is a mean and needn't be a level. Weight in a distant band can pull a mark far out, and the centre too.", "Densities of states are of both spins, and are converged to about 5%, except beside narrow peaks and in dips. Those at the Fermi level are averaged over about 0.1 eV, so beside a steep edge they take in its tail.", "The rest of the states lies in shells that aren't named, such as most elements' outer s, or in no orbital, as between the atoms. Most metals' empty p shells aren't projected on, so their neighbours' counts and shares take in part of that weight.", "The empty d shell of Ba is projected on for the shares, and not for the counts.", "The d shell of Ba is wide enough to take in part of the neighbours' states, so its weight at the Fermi level can be too high.", "These states are calculated without spin–orbit coupling, which would split Ba 5p and In 5p."], "structure": {"cell": {"a": 10.962}, "sites": [["Ba", "24g", 0, 0.2431, 0.2658], ["In", "6b", 0, 0.5, 0.5], ["O", "8c", 0.25, 0.25, 0.25]], "relaxed_in": "r²SCAN+rVV10", "starting_structure": "a calculated one from the Alexandria database"}, "values": {"filled_shells": {"Ba 5p": {"electrons_per_atom": 5.9, "centre_eV": -14.16, "lower_mark_eV": -14.7, "upper_mark_eV": -13.8}, "In 5s": {"electrons_per_atom": 1.6, "centre_eV": -4.69, "lower_mark_eV": -4.9, "upper_mark_eV": -4.3}, "In 5p": {"electrons_per_atom": 3.5, "centre_eV": -0.59, "lower_mark_eV": -1.2, "upper_mark_eV": -0.1}, "O 2p": {"electrons_per_atom": 5.3, "centre_eV": -3.78, "lower_mark_eV": -4.4, "upper_mark_eV": -3.2}}, "states_at_the_fermi_level_per_eV_per_atom": 0.55, "mean_states_per_eV_per_atom_in_ranges_from_the_fermi_level": {"−1.5 to 0 eV": 0.65, "−0.3 to 0 eV": 0.9, "0 to 0.3 eV": 0.25, "0 to 1.5 eV": 0.63}, "shares_at_the_fermi_level_percent": {"Ba 5d": 48, "In 5p": 43, "the rest": 9}, "states_at_the_fermi_level_per_eV_per_atom_of_its_element": {"Ba 5d": 0.42, "In 5s": 0.012, "In 5p": 1.49, "O 2p": 0.007}}, "ground_state": {"method": "r²SCAN+rVV10", "program": "our DFT code", "energy_above_hull_meV_per_atom": 20, "magnetic_order": "none"}, "notes_on_the_results": {"notes": ["Within 1.5 eV of the Fermi level the density of states, per eV and atom and averaged over about 0.1 eV, is highest (0.93) at −0.20 eV. It stays above half of that from −1.13 to +0.08 eV. Within 1.5 eV of the Fermi level it is lowest (0.17) at +0.20 eV."]}, "run_times": {"this_property": ["Our DFT code, r²SCAN+rVV10 single point with density of states, 2 runs (19 atoms, 5×5×5 k-mesh, 9×9×9 k-mesh for the density of states): 34 to 43 s each on 16 vCPUs (AMD EPYC).", "Of these, the runs added for the analysis of the shells (methods run: r²SCAN+rVV10) used 11 vCPU-minutes.", "Of these, the runs added for the analysis of the Fermi level (methods run: r²SCAN+rVV10) used 9.1 vCPU-minutes.", "A calculation may also rest on runs that weren't added for it."]}}